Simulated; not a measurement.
{"formula": "K2CuNiO4", "space_group": "Fdd2", "property": "Bader charges", "method": {"name": "r²SCAN+U (U = 3 eV on Cu and 2.4 eV on Ni), with Bader's analysis of the density", "program": "our DFT code", "known_error": "In our tests on over 100 crystals, our DFT code's and VASP's mean charges of an element differed by 0.01 e in the median, and by about 0.3 e at most, in perchlorates, where our DFT code's match a calculation with all the electrons."}, "notes": ["A Bader charge is not an oxidation state: in a salt it's usually smaller, and in an alloy it also counts how the atoms share the space.", "Our own script averages the atoms' charges, and gives any maximum of the density on a bond between two like atoms of a non-metal or metalloid to those atoms.", "The remaining notes are on the crystal's structure and ground state.", "In our tests on oxides, the gap in r²SCAN with a U missed measured ones by 0.5 eV on average, and was about as often too wide as too narrow.", "r²SCAN+U can choose the wrong magnetic order, or give one to a crystal that really has none.", "With a U, an order of the d orbitals can distort a crystal far more than it really does."], "structure": {"cell": {"a": 5.364, "b": 13.085, "c": 17.861}, "sites": [["K", "8a", 0, 0, 0], ["K", "8a", 0, 0, 0.3392], ["Cu", "8a", 0, 0, 0.1691], ["Ni", "8a", 0, 0, 0.6677], ["O", "16b", 0.0045, 0.3417, 0.9222], ["O", "16b", 0.0047, 0.3448, 0.4153]], "relaxed_in": "r²SCAN+U (U = 3 eV on Cu and 2.4 eV on Ni)", "starting_structure": "a calculated one from the Alexandria database"}, "values": {"mean_charges_e": {"K": 0.87, "Cu": 1.17, "Ni": 1.3, "O": -1.05}, "mean_basin_volumes_Å3": {"K": 23.4, "Cu": 10.6, "Ni": 13.8, "O": 18.6}}, "ground_state": {"method": "r²SCAN+U", "program": "our DFT code", "energy_above_hull_meV_per_atom": 134, "magnetic_order": "antiferromagnetic"}, "notes_on_the_results": {"notes": ["The basins leave out 7% of the cell, where the density is under 0.001 electrons per bohr³.", "The remaining notes are on the crystal's structure and ground state.", "The crystal's structure is within 0.1 Å of space group Fddd.", "The crystal's relaxation began in space group Fddd with 16 atoms in the primitive cell, and didn't keep that symmetry."]}, "run_times": {"this_property": ["Our DFT code, r²SCAN+U single point with Bader charges (32 atoms, 96 k-points, spin-polarised): 8.2 min on 16 vCPUs (Intel Xeon)."]}}